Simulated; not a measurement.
{"material": "amorphous B₀.₉Al₀.₁O₁.₂₉N₀.₁₄ on GaN", "family": "amorphous insulators on GaN and silicon carbide", "design": {"channel": "GaN", "host": "B", "guest": "Al", "share": 0.1, "nitrogen": 0.1}, "what": "one periodic stack of amorphous B₀.₉Al₀.₁O₁.₂₉N₀.₁₄ and GaN(0001), with two interfaces", "formula": "Al6Ga120B53H18N129O84", "method": "Quenched from the melt with the learned potential PET-MAD, and partly relaxed in r²SCAN with the channel's inner planes held. The barriers use this stack's line-up, HSE06 edges for the channel, and dielectric-dependent PBE0 edges for the vibrating glass. The channel is two mirrored halves, whose backs are capped with hydrogen and face each other across a gap.", "check_against_measurements": {"summary": "Barriers for holes were compared with 18 photoemission values from three groups, mostly of simple oxides on GaN. A change of insulator within one group's values was 0.63 eV off, against 1.03 eV for predicting no change, but among the metal oxides alone it was hardly better than predicting no change. Barriers for electrons failed the same check (1.6 eV off, no better than no change), and oxynitrides, the interface's own dipole and the other properties are unchecked.", "properties": {"barrier for holes": {"bar": "missed, with an error in a change of 0.63 eV, where 0.5 was allowed and predicting no change gives 1.03", "least_change_taken_as_resolved": "0.65 eV"}}, "failed": {"barrier for electrons": "an error in a change of 1.63 eV, against a bar of 0.50 and 1.60 for predicting no change"}}, "known_limit": "Against 12 measured cases on GaN and SiC, ten of this method's conduction edges were within about 0.8 eV, as often high as low. MgO's was about 3 eV too low, and that of an oxide of Al and Ti 1.5 eV too high. So a change in the barrier for electrons between insulators was no better than predicting none.", "caveats": ["By our own rule, a cell is partly crystallised if its cations' strongest Bragg peak is over half a perfect crystal's. Glassy ones have 0.15 to 0.4 of it, and some lie between.", "The hybrid's gaps of these glasses can miss those of real films by about 2 eV either way. Silica's is 9.9 eV against a measured 8.9 (Afanas'ev and Stesmans, 2000), and MgO's barriers on GaN are 2.3 eV for holes and 0.1 for electrons, against a measured 1.2 and 2.8 (Supardan and colleagues, 2019)."], "quench_ps": 13.8, "partly_crystallised": false, "strongest_bragg_peak_of_the_cations": 0.144, "barriers_ev": {"electrons": 5.42, "holes": 0.366}, "r2scan_gap_at_one_k_point_ev": 0.684, "largest_force_left_ev_angstrom": 1.109, "structure_from_learned_potential": {"lattice_angstrom": [[9.567, 5.524, 0.0], [-9.567, 5.524, 0.0], [0.0, 0.0, 48.536]], "sites_fractional": [["Ga", 0.0006, 0.5135, 0.5813], ["Ga", 0.1761, 0.8345, 0.5756], ["Ga", 0.9874, 0.9836, 0.5756], ["Ga", 0.164, 0.3327, 0.5783], ["Ga", 0.3442, 0.6684, 0.5789], ["Ga", 0.3313, 0.1734, 0.5762], ["Ga", 0.5015, 0.5017, 0.5767], ["Ga", 0.6652, 0.8347, 0.5765], ["Ga", 0.5007, 0.0027, 0.5782], ["Ga", 0.6606, 0.3322, 0.5785], ["Ga", 0.8365, 0.6793, 0.5765], ["Ga", 0.8344, 0.1685, 0.5779], ["N", 0.1753, 0.6669, 0.5655], ["N", 0.3354, 0.0077, 0.5649], ["N", 0.1561, 0.1583, 0.5656], ["N", 0.3322, 0.4968, 0.5648], ["N", 0.5024, 0.8381, 0.5643], ["N", 0.4969, 0.3338, 0.5626], ["N", 0.6663, 0.6687, 0.5638], ["N", 0.8319, 0.0004, 0.5639], ["N", 0.6665, 0.169, 0.5653], ["N", 0.8289, 0.504, 0.5667], ["N", 0.01, 0.8313, 0.5628], ["N", 0.0004, 0.3418, 0.5667], ["Ga", 0.1677, 0.6653, 0.5249], ["Ga", 0.3342, 0.0015, 0.5243], ["Ga", 0.1655, 0.1659, 0.5245], ["Ga", 0.3332, 0.4996, 0.5247], ["Ga", 0.5, 0.8338, 0.5244], ["Ga", 0.5002, 0.3336, 0.5236], ["Ga", 0.6662, 0.6664, 0.5239], ["Ga", 0.8327, 0.0003, 0.5239], ["Ga", 0.6664, 0.167, 0.5249], ["Ga", 0.8327, 0.4998, 0.5254], ["Ga", 0.0014, 0.8329, 0.5232], ["Ga", 0.0001, 0.335, 0.5256], ["N", 0.0, 0.5, 0.5114], ["N", 0.1667, 0.8333, 0.5114], ["N", 0.0, 0.0, 0.5114], ["N", 0.1667, 0.3333, 0.5114], ["N", 0.3333, 0.6667, 0.5114], ["N", 0.3333, 0.1667, 0.5114], ["N", 0.5, 0.5, 0.5114], ["N", 0.6667, 0.8333, 0.5114], ["N", 0.5, 0.0, 0.5114], ["N", 0.6667, 0.3333, 0.5114], ["N", 0.8333, 0.6667, 0.5114], ["N", 0.8333, 0.1667, 0.5114], ["Ga", 0.0, 0.5, 0.4711], ["Ga", 0.1667, 0.8333, 0.4711], ["Ga", 0.0, 0.0, 0.4711], ["Ga", 0.1667, 0.3333, 0.4711], ["Ga", 0.3333, 0.6667, 0.4711], ["Ga", 0.3333, 0.1667, 0.4711], ["Ga", 0.5, 0.5, 0.4711], ["Ga", 0.6667, 0.8333, 0.4711], ["Ga", 0.5, 0.0, 0.4711], ["Ga", 0.6667, 0.3333, 0.4711], ["Ga", 0.8333, 0.6667, 0.4711], ["Ga", 0.8333, 0.1667, 0.4711], ["N", 0.1667, 0.6667, 0.4579], ["N", 0.3333, 1.0, 0.4579], ["N", 0.1667, 0.1667, 0.4579], ["N", 0.3333, 0.5, 0.4579], ["N", 0.5, 0.8333, 0.4579], ["N", 0.5, 0.3333, 0.4579], ["N", 0.6667, 0.6667, 0.4579], ["N", 0.8333, 1.0, 0.4579], ["N", 0.6667, 0.1667, 0.4579], ["N", 0.8333, 0.5, 0.4579], ["N", 0.0, 0.8333, 0.4579], ["N", 1.0, 0.3333, 0.4579], ["Ga", 0.1667, 0.6667, 0.4175], ["Ga", 0.3333, 1.0, 0.4175], ["Ga", 0.1667, 0.1667, 0.4175], ["Ga", 0.3333, 0.5, 0.4175], ["Ga", 0.5, 0.8333, 0.4175], ["Ga", 0.5, 0.3333, 0.4175], ["Ga", 0.6667, 0.6667, 0.4175], ["Ga", 0.8333, 1.0, 0.4175], ["Ga", 0.6667, 0.1667, 0.4175], ["Ga", 0.8333, 0.5, 0.4175], ["Ga", 0.0, 0.8333, 0.4175], ["Ga", 1.0, 0.3333, 0.4175], ["N", 0.0, 0.5, 0.4044], ["N", 0.1667, 0.8333, 0.4044], ["N", 0.0, 0.0, 0.4044], ["N", 0.1667, 0.3333, 0.4044], ["N", 0.3333, 0.6667, 0.4044], ["N", 0.3333, 0.1667, 0.4044], ["N", 0.5, 0.5, 0.4044], ["N", 0.6667, 0.8333, 0.4044], ["N", 0.5, 0.0, 0.4044], ["N", 0.6667, 0.3333, 0.4044], ["N", 0.8333, 0.6667, 0.4044], ["N", 0.8333, 0.1667, 0.4044], ["Ga", 0.0, 0.5, 0.364], ["Ga", 0.1667, 0.8333, 0.364], ["Ga", 0.0, 0.0, 0.364], ["Ga", 0.1667, 0.3333, 0.364], ["Ga", 0.3333, 0.6667, 0.364], ["Ga", 0.3333, 0.1667, 0.364], ["Ga", 0.5, 0.5, 0.364], ["Ga", 0.6667, 0.8333, 0.364], ["Ga", 0.5, 0.0, 0.364], ["Ga", 0.6667, 0.3333, 0.364], ["Ga", 0.8333, 0.6667, 0.364], ["Ga", 0.8333, 0.1667, 0.364], ["N", 0.1667, 0.6667, 0.3508], ["N", 0.3333, 1.0, 0.3508], ["N", 0.1667, 0.1667, 0.3508], ["N", 0.3333, 0.5, 0.3508], ["N", 0.5, 0.8333, 0.3508], ["N", 0.5, 0.3333, 0.3508], ["N", 0.6667, 0.6667, 0.3508], ["N", 0.8333, 1.0, 0.3508], ["N", 0.6667, 0.1667, 0.3508], ["N", 0.8333, 0.5, 0.3508], ["N", 0.0, 0.8333, 0.3508], ["N", 1.0, 0.3333, 0.3508], ["H", 0.3333, 1.0, 0.3298], ["H", 0.1667, 0.1667, 0.3298], ["H", 0.3333, 0.5, 0.3298], ["H", 0.5, 0.8333, 0.3298], ["H", 0.6667, 0.6667, 0.3298], ["H", 0.6667, 0.1667, 0.3298], ["H", 0.8333, 0.5, 0.3298], ["H", 0.0, 0.8333, 0.3298], ["H", 1.0, 0.3333, 0.3298], ["Ga", 0.9905, 0.4949, 0.9937], ["Ga", 0.17, 0.8351, 0.0023], ["Ga", 0.0004, 0.9943, 0.003], ["Ga", 0.1463, 0.3212, 0.0009], ["Ga", 0.3273, 0.6596, 0.0], ["Ga", 0.3316, 0.1653, 0.0061], ["Ga", 0.4945, 0.4954, 0.0016], ["Ga", 0.661, 0.826, 0.0017], ["Ga", 0.5083, 0.9977, 0.0005], ["Ga", 0.6677, 0.3296, 0.9992], ["Ga", 0.8304, 0.6665, 0.0009], ["Ga", 0.844, 0.1713, 0.9993], ["N", 0.1615, 0.6616, 0.0123], ["N", 0.3416, 0.0025, 0.0137], ["N", 0.1644, 0.1651, 0.0143], ["N", 0.3212, 0.4877, 0.0131], ["N", 0.4957, 0.8281, 0.0141], ["N", 0.5011, 0.3316, 0.0134], ["N", 0.6631, 0.6617, 0.0147], ["N", 0.8305, 0.995, 0.0124], ["N", 0.6731, 0.1675, 0.0123], ["N", 0.8304, 0.4985, 0.0113], ["N", 0.0003, 0.8306, 0.0145], ["N", 0.9969, 0.3419, 0.0147], ["Ga", 0.1652, 0.6639, 0.0528], ["Ga", 0.3347, 0.9989, 0.0545], ["Ga", 0.1659, 0.1676, 0.055], ["Ga", 0.3313, 0.4987, 0.0535], ["Ga", 0.499, 0.8322, 0.054], ["Ga", 0.5021, 0.335, 0.0543], ["Ga", 0.6668, 0.6663, 0.0543], ["Ga", 0.8321, 0.9996, 0.0536], ["Ga", 0.6682, 0.1674, 0.0532], ["Ga", 0.8347, 0.4998, 0.0525], ["Ga", 0.9998, 0.8323, 0.0544], ["Ga", 0.9998, 0.336, 0.0539], ["N", 0.0, 0.5, 0.0667], ["N", 0.1667, 0.8333, 0.0667], ["N", 0.0, 0.0, 0.0667], ["N", 0.1667, 0.3333, 0.0667], ["N", 0.3333, 0.6667, 0.0667], ["N", 0.3333, 0.1667, 0.0667], ["N", 0.5, 0.5, 0.0667], ["N", 0.6667, 0.8333, 0.0667], ["N", 0.5, 0.0, 0.0667], ["N", 0.6667, 0.3333, 0.0667], ["N", 0.8333, 0.6667, 0.0667], ["N", 0.8333, 0.1667, 0.0667], ["Ga", 0.0, 0.5, 0.107], ["Ga", 0.1667, 0.8333, 0.107], ["Ga", 0.0, 0.0, 0.107], ["Ga", 0.1667, 0.3333, 0.107], ["Ga", 0.3333, 0.6667, 0.107], ["Ga", 0.3333, 0.1667, 0.107], ["Ga", 0.5, 0.5, 0.107], ["Ga", 0.6667, 0.8333, 0.107], ["Ga", 0.5, 0.0, 0.107], ["Ga", 0.6667, 0.3333, 0.107], ["Ga", 0.8333, 0.6667, 0.107], ["Ga", 0.8333, 0.1667, 0.107], ["N", 0.1667, 0.6667, 0.1202], ["N", 0.3333, 1.0, 0.1202], ["N", 0.1667, 0.1667, 0.1202], ["N", 0.3333, 0.5, 0.1202], ["N", 0.5, 0.8333, 0.1202], ["N", 0.5, 0.3333, 0.1202], ["N", 0.6667, 0.6667, 0.1202], ["N", 0.8333, 1.0, 0.1202], ["N", 0.6667, 0.1667, 0.1202], ["N", 0.8333, 0.5, 0.1202], ["N", 0.0, 0.8333, 0.1202], ["N", 1.0, 0.3333, 0.1202], ["Ga", 0.1667, 0.6667, 0.1605], ["Ga", 0.3333, 1.0, 0.1605], ["Ga", 0.1667, 0.1667, 0.1605], ["Ga", 0.3333, 0.5, 0.1605], ["Ga", 0.5, 0.8333, 0.1605], ["Ga", 0.5, 0.3333, 0.1605], ["Ga", 0.6667, 0.6667, 0.1605], ["Ga", 0.8333, 1.0, 0.1605], ["Ga", 0.6667, 0.1667, 0.1605], ["Ga", 0.8333, 0.5, 0.1605], ["Ga", 0.0, 0.8333, 0.1605], ["Ga", 1.0, 0.3333, 0.1605], ["N", 0.0, 0.5, 0.1737], ["N", 0.1667, 0.8333, 0.1737], ["N", 0.0, 0.0, 0.1737], ["N", 0.1667, 0.3333, 0.1737], ["N", 0.3333, 0.6667, 0.1737], ["N", 0.3333, 0.1667, 0.1737], ["N", 0.5, 0.5, 0.1737], ["N", 0.6667, 0.8333, 0.1737], ["N", 0.5, 0.0, 0.1737], ["N", 0.6667, 0.3333, 0.1737], ["N", 0.8333, 0.6667, 0.1737], ["N", 0.8333, 0.1667, 0.1737], ["Ga", 0.0, 0.5, 0.214], ["Ga", 0.1667, 0.8333, 0.214], ["Ga", 0.0, 0.0, 0.214], ["Ga", 0.1667, 0.3333, 0.214], ["Ga", 0.3333, 0.6667, 0.214], ["Ga", 0.3333, 0.1667, 0.214], ["Ga", 0.5, 0.5, 0.214], ["Ga", 0.6667, 0.8333, 0.214], ["Ga", 0.5, 0.0, 0.214], ["Ga", 0.6667, 0.3333, 0.214], ["Ga", 0.8333, 0.6667, 0.214], ["Ga", 0.8333, 0.1667, 0.214], ["N", 0.1667, 0.6667, 0.2272], ["N", 0.3333, 1.0, 0.2272], ["N", 0.1667, 0.1667, 0.2272], ["N", 0.3333, 0.5, 0.2272], ["N", 0.5, 0.8333, 0.2272], ["N", 0.5, 0.3333, 0.2272], ["N", 0.6667, 0.6667, 0.2272], ["N", 0.8333, 1.0, 0.2272], ["N", 0.6667, 0.1667, 0.2272], ["N", 0.8333, 0.5, 0.2272], ["N", 0.0, 0.8333, 0.2272], ["N", 1.0, 0.3333, 0.2272], ["H", 0.3333, 1.0, 0.2482], ["H", 0.1667, 0.1667, 0.2482], ["H", 0.3333, 0.5, 0.2482], ["H", 0.5, 0.8333, 0.2482], ["H", 0.6667, 0.6667, 0.2482], ["H", 0.6667, 0.1667, 0.2482], ["H", 0.8333, 0.5, 0.2482], ["H", 0.0, 0.8333, 0.2482], ["H", 1.0, 0.3333, 0.2482], ["B", 0.3819, 0.2069, 0.7034], ["Al", 0.1709, 0.9989, 0.9464], ["O", 0.5187, 0.0482, 0.6783], ["B", 0.1433, 0.7353, 0.9554], ["O", 0.7602, 0.874, 0.793], ["O", 0.6915, 0.6433, 0.7491], ["O", 0.849, 0.6959, 0.9641], ["O", 0.0104, 0.3148, 0.6708], ["O", 0.3288, 0.0103, 0.6496], ["B", 0.7974, 0.7543, 0.6772], ["O", 0.8607, 0.3492, 0.6204], ["B", 0.6394, 0.0583, 0.6683], ["O", 0.9192, 0.4716, 0.7215], ["N", 0.2792, 0.3952, 0.8509], ["B", 0.4217, 0.2887, 0.7797], ["B", 0.8625, 0.8484, 0.8022], ["O", 0.317, 0.9688, 0.7539], ["B", 0.4891, 0.642, 0.9623], ["O", 0.582, 0.8823, 0.9211], ["B", 0.2454, 0.2731, 0.6299], ["B", 0.484, 0.9511, 0.8052], ["B", 0.4537, 0.8628, 0.9065], ["O", 0.9318, 0.812, 0.7843], ["N", 0.9242, 0.6601, 0.7477], ["N", 0.8859, 0.3755, 0.9587], ["O", 0.5088, 0.3127, 0.8333], ["O", 0.0586, 0.141, 0.7581], ["O", 0.5926, 0.2937, 0.9612], ["O", 0.8016, 0.5245, 0.9294], ["O", 0.4342, 0.9544, 0.9232], ["O", 0.242, 0.2584, 0.6574], ["B", 0.9777, 0.6138, 0.7253], ["B", 0.0051, 0.7135, 0.6817], ["O", 0.0233, 0.7323, 0.9035], ["O", 0.7542, 0.0442, 0.8226], ["O", 0.7061, 0.4431, 0.7395], ["O", 0.1159, 0.2973, 0.8199], ["O", 0.3806, 0.7596, 0.6828], ["B", 0.4338, 0.0907, 0.6682], ["N", 0.1901, 0.866, 0.9635], ["Al", 0.553, 0.7867, 0.684], ["O", 0.3468, 0.8955, 0.7986], ["O", 0.2849, 0.6105, 0.7215], ["O", 0.1404, 0.9766, 0.9128], ["B", 0.0735, 0.8662, 0.895], ["N", 0.9801, 0.2088, 0.9686], ["O", 0.0766, 0.7614, 0.6574], ["O", 0.5226, 0.672, 0.6557], ["O", 0.4405, 0.3859, 0.8844], ["O", 0.488, 0.5188, 0.9641], ["B", 0.8156, 0.1874, 0.7322], ["B", 0.4973, 0.3447, 0.6165], ["O", 0.3749, 0.7728, 0.8883], ["B", 0.9735, 0.2107, 0.6895], ["O", 0.1955, 0.3937, 0.7649], ["O", 0.0681, 0.7004, 0.7051], ["O", 0.3464, 0.2439, 0.6157], ["O", 0.6509, 0.7906, 0.6156], ["B", 0.3356, 0.9421, 0.6274], ["Al", 0.4509, 0.253, 0.8664], ["B", 0.9977, 0.7584, 0.7692], ["B", 0.2414, 0.4244, 0.824], ["O", 0.054, 0.3475, 0.9279], ["B", 0.314, 0.6223, 0.8879], ["O", 0.5435, 0.053, 0.8249], ["O", 0.5816, 0.222, 0.8794], ["O", 0.8532, 0.006, 0.9375], ["B", 0.7846, 0.386, 0.7316], ["B", 0.0877, 0.7269, 0.6313], ["O", 0.7092, 0.7633, 0.6953], ["N", 0.0042, 0.5957, 0.6177], ["O", 0.4235, 0.1645, 0.7255], ["B", 0.2973, 0.5144, 0.7773], ["B", 0.1549, 0.2619, 0.8449], ["B", 0.7969, 0.6442, 0.939], ["B", 0.8739, 0.4512, 0.9355], ["B", 0.9272, 0.474, 0.6347], ["O", 0.8772, 0.6765, 0.8565], ["O", 0.8599, 0.9425, 0.7392], ["O", 0.5355, 0.4812, 0.6136], ["O", 0.3066, 0.5289, 0.8057], ["Al", 0.7092, 0.7875, 0.7323], ["O", 0.5348, 0.7589, 0.7252], ["O", 0.278, 0.24, 0.7051], ["B", 0.3803, 0.4535, 0.8734], ["B", 0.0676, 0.4502, 0.9091], ["B", 0.2655, 0.8854, 0.7769], ["O", 0.1655, 0.3091, 0.6156], ["O", 0.0505, 0.1454, 0.6898], ["B", 0.7768, 0.5426, 0.8453], ["B", 0.152, 0.0562, 0.8629], ["O", 0.1648, 0.5501, 0.6795], ["O", 0.4509, 0.9642, 0.6145], ["B", 0.959, 0.0819, 0.9544], ["O", 0.75, 0.7075, 0.9214], ["O", 0.8954, 0.8655, 0.8294], ["B", 0.9703, 0.3127, 0.9505], ["N", 0.7779, 0.445, 0.8637], ["B", 0.4648, 0.2316, 0.9563], ["O", 0.2882, 0.1054, 0.8644], ["B", 0.9442, 0.8193, 0.85], ["B", 0.9209, 0.0697, 0.7505], ["B", 0.278, 0.6464, 0.6942], ["O", 0.1014, 0.6074, 0.9568], ["O", 0.8779, 0.8365, 0.6047], ["O", 0.8156, 0.8047, 0.651], ["O", 0.4135, 0.585, 0.883], ["O", 0.0909, 0.136, 0.8567], ["B", 0.5743, 0.4182, 0.8159], ["O", 0.5809, 0.2895, 0.6136], ["B", 0.7942, 0.2097, 0.6308], ["B", 0.6938, 0.9401, 0.8033], ["O", 0.9383, 0.48, 0.6627], ["Al", 0.7162, 0.8374, 0.9326], ["O", 0.7333, 0.2473, 0.7342], ["O", 0.1284, 0.786, 0.7773], ["O", 0.4661, 0.1963, 0.7731], ["O", 0.9372, 0.4549, 0.91], ["Al", 0.8971, 0.5733, 0.8891], ["N", 0.1748, 0.5392, 0.8935], ["O", 0.2841, 0.2423, 0.7743], ["O", 0.874, 0.6959, 0.6861], ["O", 0.0439, 0.0273, 0.964], ["O", 0.8681, 0.1784, 0.7074], ["O", 0.3308, 0.1619, 0.9578], ["O", 0.7493, 0.2226, 0.8482], ["O", 0.6687, 0.9579, 0.6731], ["O", 0.5787, 0.0056, 0.9649], ["B", 0.5372, 0.9589, 0.94], ["O", 0.4343, 0.2066, 0.678], ["O", 0.3961, 0.6271, 0.7634], ["N", 0.0542, 0.9067, 0.8678], ["O", 0.8403, 0.1341, 0.7551], ["B", 0.4049, 0.6665, 0.7364], ["O", 0.7042, 0.5354, 0.8222], ["O", 0.7258, 0.1824, 0.6547], ["B", 0.0379, 0.449, 0.6729], ["B", 0.1902, 0.2168, 0.6831], ["O", 0.6251, 0.7684, 0.9641], ["O", 0.5618, 0.8987, 0.7936], ["B", 0.6975, 0.2919, 0.8638], ["B", 0.4005, 0.1091, 0.7511], ["O", 0.1983, 0.8394, 0.6156], ["B", 0.1755, 0.2609, 0.7661], ["B", 0.6822, 0.1077, 0.8322], ["O", 0.3777, 0.6611, 0.9636], ["O", 0.5123, 0.4154, 0.7911], ["B", 0.7807, 0.8123, 0.6252], ["B", 0.7688, 0.5836, 0.746], ["O", 0.3966, 0.6637, 0.6144], ["B", 0.5101, 0.6998, 0.63], ["O", 0.7989, 0.1149, 0.6139]]}, "structure_after_r2scan": {"lattice_angstrom": [[9.567, 5.524, 0.0], [-9.567, 5.524, 0.0], [0.0, 0.0, 48.536]], "sites_fractional": [["Ga", 0.0006, 0.5135, 0.5826], ["Ga", 0.1779, 0.8349, 0.577], ["Ga", 0.9878, 0.9846, 0.5763], ["Ga", 0.166, 0.334, 0.5783], ["Ga", 0.3441, 0.6684, 0.5791], ["Ga", 0.3314, 0.1718, 0.5762], ["Ga", 0.5014, 0.5008, 0.5773], ["Ga", 0.6653, 0.834, 0.5768], ["Ga", 0.5022, 0.0027, 0.5783], ["Ga", 0.6614, 0.3322, 0.5789], ["Ga", 0.8381, 0.6796, 0.5774], ["Ga", 0.837, 0.1697, 0.5771], ["N", 0.1754, 0.6675, 0.5658], ["N", 0.3361, 0.0066, 0.5649], ["N", 0.1569, 0.1588, 0.5655], ["N", 0.334, 0.498, 0.5647], ["N", 0.5031, 0.8378, 0.5642], ["N", 0.4975, 0.3336, 0.5628], ["N", 0.6671, 0.6679, 0.5642], ["N", 0.8318, 0.9994, 0.5637], ["N", 0.6677, 0.1696, 0.5652], ["N", 0.8302, 0.5043, 0.567], ["N", 0.0114, 0.832, 0.5634], ["N", 0.003, 0.3433, 0.5663], ["Ga", 0.1677, 0.6655, 0.5254], ["Ga", 0.3339, 0.0011, 0.5246], ["Ga", 0.1653, 0.1658, 0.5247], ["Ga", 0.3335, 0.4999, 0.5248], ["Ga", 0.5001, 0.8338, 0.5245], ["Ga", 0.5003, 0.3338, 0.5238], ["Ga", 0.6663, 0.6663, 0.5243], ["Ga", 0.8327, 1.0, 0.524], ["Ga", 0.6662, 0.1671, 0.525], ["Ga", 0.833, 0.5001, 0.5258], ["Ga", 0.0017, 0.8329, 0.5237], ["Ga", 0.001, 0.3359, 0.5257], ["N", 0.0, 0.5, 0.5114], ["N", 0.1667, 0.8333, 0.5114], ["N", 0.0, 0.0, 0.5114], ["N", 0.1667, 0.3333, 0.5114], ["N", 0.3333, 0.6667, 0.5114], ["N", 0.3333, 0.1667, 0.5114], ["N", 0.5, 0.5, 0.5114], ["N", 0.6667, 0.8333, 0.5114], ["N", 0.5, 0.0, 0.5114], ["N", 0.6667, 0.3333, 0.5114], ["N", 0.8333, 0.6667, 0.5114], ["N", 0.8333, 0.1667, 0.5114], ["Ga", 0.0, 0.5, 0.4711], ["Ga", 0.1667, 0.8333, 0.4711], ["Ga", 0.0, 0.0, 0.4711], ["Ga", 0.1667, 0.3333, 0.4711], ["Ga", 0.3333, 0.6667, 0.4711], ["Ga", 0.3333, 0.1667, 0.4711], ["Ga", 0.5, 0.5, 0.4711], ["Ga", 0.6667, 0.8333, 0.4711], ["Ga", 0.5, 0.0, 0.4711], ["Ga", 0.6667, 0.3333, 0.4711], ["Ga", 0.8333, 0.6667, 0.4711], ["Ga", 0.8333, 0.1667, 0.4711], ["N", 0.1667, 0.6667, 0.4579], ["N", 0.3333, 1.0, 0.4579], ["N", 0.1667, 0.1667, 0.4579], ["N", 0.3333, 0.5, 0.4579], ["N", 0.5, 0.8333, 0.4579], ["N", 0.5, 0.3333, 0.4579], ["N", 0.6667, 0.6667, 0.4579], ["N", 0.8333, 1.0, 0.4579], ["N", 0.6667, 0.1667, 0.4579], ["N", 0.8333, 0.5, 0.4579], ["N", 0.0, 0.8333, 0.4579], ["N", 1.0, 0.3333, 0.4579], ["Ga", 0.1667, 0.6667, 0.4175], ["Ga", 0.3333, 1.0, 0.4175], ["Ga", 0.1667, 0.1667, 0.4175], ["Ga", 0.3333, 0.5, 0.4175], ["Ga", 0.5, 0.8333, 0.4175], ["Ga", 0.5, 0.3333, 0.4175], ["Ga", 0.6667, 0.6667, 0.4175], ["Ga", 0.8333, 1.0, 0.4175], ["Ga", 0.6667, 0.1667, 0.4175], ["Ga", 0.8333, 0.5, 0.4175], ["Ga", 0.0, 0.8333, 0.4175], ["Ga", 1.0, 0.3333, 0.4175], ["N", 0.0, 0.5, 0.4044], ["N", 0.1667, 0.8333, 0.4044], ["N", 0.0, 0.0, 0.4044], ["N", 0.1667, 0.3333, 0.4044], ["N", 0.3333, 0.6667, 0.4044], ["N", 0.3333, 0.1667, 0.4044], ["N", 0.5, 0.5, 0.4044], ["N", 0.6667, 0.8333, 0.4044], ["N", 0.5, 0.0, 0.4044], ["N", 0.6667, 0.3333, 0.4044], ["N", 0.8333, 0.6667, 0.4044], ["N", 0.8333, 0.1667, 0.4044], ["Ga", 0.0, 0.5, 0.364], ["Ga", 0.1667, 0.8333, 0.364], ["Ga", 0.0, 0.0, 0.364], ["Ga", 0.1667, 0.3333, 0.364], ["Ga", 0.3333, 0.6667, 0.364], ["Ga", 0.3333, 0.1667, 0.364], ["Ga", 0.5, 0.5, 0.364], ["Ga", 0.6667, 0.8333, 0.364], ["Ga", 0.5, 0.0, 0.364], ["Ga", 0.6667, 0.3333, 0.364], ["Ga", 0.8333, 0.6667, 0.364], ["Ga", 0.8333, 0.1667, 0.364], ["N", 0.1667, 0.6667, 0.3508], ["N", 0.3333, 1.0, 0.3508], ["N", 0.1667, 0.1667, 0.3508], ["N", 0.3333, 0.5, 0.3508], ["N", 0.5, 0.8333, 0.3508], ["N", 0.5, 0.3333, 0.3508], ["N", 0.6667, 0.6667, 0.3508], ["N", 0.8333, 1.0, 0.3508], ["N", 0.6667, 0.1667, 0.3508], ["N", 0.8333, 0.5, 0.3508], ["N", 0.0, 0.8333, 0.3508], ["N", 1.0, 0.3333, 0.3508], ["H", 0.3333, 1.0, 0.3298], ["H", 0.1667, 0.1667, 0.3298], ["H", 0.3333, 0.5, 0.3298], ["H", 0.5, 0.8333, 0.3298], ["H", 0.6667, 0.6667, 0.3298], ["H", 0.6667, 0.1667, 0.3298], ["H", 0.8333, 0.5, 0.3298], ["H", 0.0, 0.8333, 0.3298], ["H", 1.0, 0.3333, 0.3298], ["Ga", 0.9897, 0.4957, 0.9944], ["Ga", 0.1698, 0.836, 0.0014], ["Ga", 0.9994, 0.9932, 0.0022], ["Ga", 0.1461, 0.3208, 0.0002], ["Ga", 0.3261, 0.6592, 0.0001], ["Ga", 0.3321, 0.1661, 0.0045], ["Ga", 0.495, 0.4956, 0.0014], ["Ga", 0.6603, 0.826, 0.0012], ["Ga", 0.5075, 0.9973, 0.9997], ["Ga", 0.6712, 0.3292, 0.9975], ["Ga", 0.8317, 0.67, 0.0002], ["Ga", 0.8443, 0.1737, 0.9991], ["N", 0.1617, 0.6634, 0.0123], ["N", 0.3414, 0.0033, 0.0132], ["N", 0.1649, 0.1648, 0.0139], ["N", 0.3213, 0.4876, 0.0132], ["N", 0.4952, 0.8283, 0.014], ["N", 0.5022, 0.3315, 0.0127], ["N", 0.6629, 0.6625, 0.0146], ["N", 0.8305, 0.9955, 0.0122], ["N", 0.6721, 0.1664, 0.0122], ["N", 0.8293, 0.5007, 0.0112], ["N", 0.0019, 0.8322, 0.0148], ["N", 0.998, 0.3424, 0.0151], ["Ga", 0.1652, 0.6644, 0.0526], ["Ga", 0.3348, 0.9993, 0.0539], ["Ga", 0.1661, 0.1677, 0.0544], ["Ga", 0.331, 0.4983, 0.0532], ["Ga", 0.499, 0.8324, 0.0537], ["Ga", 0.5021, 0.3346, 0.0536], ["Ga", 0.6668, 0.6664, 0.054], ["Ga", 0.8321, 0.9995, 0.0532], ["Ga", 0.668, 0.1673, 0.0528], ["Ga", 0.8339, 0.5001, 0.0522], ["Ga", 0.9999, 0.8326, 0.0542], ["Ga", 0.0001, 0.3359, 0.0539], ["N", 0.0, 0.5, 0.0667], ["N", 0.1667, 0.8333, 0.0667], ["N", 0.0, 0.0, 0.0667], ["N", 0.1667, 0.3333, 0.0667], ["N", 0.3333, 0.6667, 0.0667], ["N", 0.3333, 0.1667, 0.0667], ["N", 0.5, 0.5, 0.0667], ["N", 0.6667, 0.8333, 0.0667], ["N", 0.5, 0.0, 0.0667], ["N", 0.6667, 0.3333, 0.0667], ["N", 0.8333, 0.6667, 0.0667], ["N", 0.8333, 0.1667, 0.0667], ["Ga", 0.0, 0.5, 0.107], ["Ga", 0.1667, 0.8333, 0.107], ["Ga", 0.0, 0.0, 0.107], ["Ga", 0.1667, 0.3333, 0.107], ["Ga", 0.3333, 0.6667, 0.107], ["Ga", 0.3333, 0.1667, 0.107], ["Ga", 0.5, 0.5, 0.107], ["Ga", 0.6667, 0.8333, 0.107], ["Ga", 0.5, 0.0, 0.107], ["Ga", 0.6667, 0.3333, 0.107], ["Ga", 0.8333, 0.6667, 0.107], ["Ga", 0.8333, 0.1667, 0.107], ["N", 0.1667, 0.6667, 0.1202], ["N", 0.3333, 1.0, 0.1202], ["N", 0.1667, 0.1667, 0.1202], ["N", 0.3333, 0.5, 0.1202], ["N", 0.5, 0.8333, 0.1202], ["N", 0.5, 0.3333, 0.1202], ["N", 0.6667, 0.6667, 0.1202], ["N", 0.8333, 1.0, 0.1202], ["N", 0.6667, 0.1667, 0.1202], ["N", 0.8333, 0.5, 0.1202], ["N", 0.0, 0.8333, 0.1202], ["N", 1.0, 0.3333, 0.1202], ["Ga", 0.1667, 0.6667, 0.1605], ["Ga", 0.3333, 1.0, 0.1605], ["Ga", 0.1667, 0.1667, 0.1605], ["Ga", 0.3333, 0.5, 0.1605], ["Ga", 0.5, 0.8333, 0.1605], ["Ga", 0.5, 0.3333, 0.1605], ["Ga", 0.6667, 0.6667, 0.1605], ["Ga", 0.8333, 1.0, 0.1605], ["Ga", 0.6667, 0.1667, 0.1605], ["Ga", 0.8333, 0.5, 0.1605], ["Ga", 0.0, 0.8333, 0.1605], ["Ga", 1.0, 0.3333, 0.1605], ["N", 0.0, 0.5, 0.1737], ["N", 0.1667, 0.8333, 0.1737], ["N", 0.0, 0.0, 0.1737], ["N", 0.1667, 0.3333, 0.1737], ["N", 0.3333, 0.6667, 0.1737], ["N", 0.3333, 0.1667, 0.1737], ["N", 0.5, 0.5, 0.1737], ["N", 0.6667, 0.8333, 0.1737], ["N", 0.5, 0.0, 0.1737], ["N", 0.6667, 0.3333, 0.1737], ["N", 0.8333, 0.6667, 0.1737], ["N", 0.8333, 0.1667, 0.1737], ["Ga", 0.0, 0.5, 0.214], ["Ga", 0.1667, 0.8333, 0.214], ["Ga", 0.0, 0.0, 0.214], ["Ga", 0.1667, 0.3333, 0.214], ["Ga", 0.3333, 0.6667, 0.214], ["Ga", 0.3333, 0.1667, 0.214], ["Ga", 0.5, 0.5, 0.214], ["Ga", 0.6667, 0.8333, 0.214], ["Ga", 0.5, 0.0, 0.214], ["Ga", 0.6667, 0.3333, 0.214], ["Ga", 0.8333, 0.6667, 0.214], ["Ga", 0.8333, 0.1667, 0.214], ["N", 0.1667, 0.6667, 0.2272], ["N", 0.3333, 1.0, 0.2272], ["N", 0.1667, 0.1667, 0.2272], ["N", 0.3333, 0.5, 0.2272], ["N", 0.5, 0.8333, 0.2272], ["N", 0.5, 0.3333, 0.2272], ["N", 0.6667, 0.6667, 0.2272], ["N", 0.8333, 1.0, 0.2272], ["N", 0.6667, 0.1667, 0.2272], ["N", 0.8333, 0.5, 0.2272], ["N", 0.0, 0.8333, 0.2272], ["N", 1.0, 0.3333, 0.2272], ["H", 0.3333, 1.0, 0.2482], ["H", 0.1667, 0.1667, 0.2482], ["H", 0.3333, 0.5, 0.2482], ["H", 0.5, 0.8333, 0.2482], ["H", 0.6667, 0.6667, 0.2482], ["H", 0.6667, 0.1667, 0.2482], ["H", 0.8333, 0.5, 0.2482], ["H", 0.0, 0.8333, 0.2482], ["H", 1.0, 0.3333, 0.2482], ["B", 0.3754, 0.2256, 0.7002], ["Al", 0.1623, 0.9979, 0.9451], ["O", 0.5562, 0.1019, 0.6783], ["B", 0.1302, 0.735, 0.9543], ["O", 0.8183, 0.9443, 0.7952], ["O", 0.7061, 0.6857, 0.7546], ["O", 0.8516, 0.7315, 0.965], ["O", 0.0759, 0.3808, 0.6858], ["O", 0.3454, 0.0115, 0.6515], ["B", 0.7969, 0.7674, 0.6785], ["O", 0.8789, 0.3621, 0.619], ["B", 0.6666, 0.088, 0.6693], ["O", 0.9246, 0.5099, 0.7244], ["N", 0.2328, 0.3665, 0.8443], ["B", 0.4252, 0.3058, 0.78], ["B", 0.893, 0.8827, 0.8031], ["O", 0.3634, 0.0154, 0.7472], ["B", 0.4808, 0.6388, 0.9621], ["O", 0.5688, 0.8736, 0.9203], ["B", 0.2314, 0.2501, 0.6289], ["B", 0.5135, 0.9818, 0.803], ["B", 0.4351, 0.8491, 0.9065], ["O", 0.9886, 0.8799, 0.7861], ["N", 0.9409, 0.7083, 0.7493], ["N", 0.876, 0.3682, 0.962], ["O", 0.4966, 0.2997, 0.8365], ["O", 0.0679, 0.1484, 0.7536], ["O", 0.5836, 0.276, 0.961], ["O", 0.782, 0.5205, 0.9418], ["O", 0.4193, 0.9438, 0.923], ["O", 0.1924, 0.1922, 0.6538], ["B", 0.9867, 0.6522, 0.7274], ["B", 0.009, 0.7378, 0.6829], ["O", 0.0017, 0.7273, 0.9053], ["O", 0.7591, 0.0547, 0.8308], ["O", 0.7228, 0.4853, 0.7469], ["O", 0.1007, 0.2738, 0.8084], ["O", 0.4025, 0.811, 0.6818], ["B", 0.4498, 0.1116, 0.6682], ["N", 0.1842, 0.8669, 0.9627], ["Al", 0.562, 0.8112, 0.6846], ["O", 0.3852, 0.9327, 0.7918], ["O", 0.2853, 0.6394, 0.7167], ["O", 0.1157, 0.9724, 0.9123], ["B", 0.0525, 0.8598, 0.8949], ["N", 0.9816, 0.2118, 0.9685], ["O", 0.0717, 0.7773, 0.6574], ["O", 0.5208, 0.6889, 0.6569], ["O", 0.3782, 0.3629, 0.8826], ["O", 0.4847, 0.5182, 0.9641], ["B", 0.8291, 0.2285, 0.735], ["B", 0.4924, 0.3395, 0.617], ["O", 0.3516, 0.7592, 0.8889], ["B", 0.9824, 0.2478, 0.6943], ["O", 0.2031, 0.4013, 0.758], ["O", 0.076, 0.731, 0.7058], ["O", 0.3422, 0.2323, 0.6154], ["O", 0.6498, 0.7945, 0.6158], ["B", 0.3481, 0.946, 0.6288], ["Al", 0.4223, 0.2439, 0.8686], ["B", 0.0329, 0.8154, 0.7682], ["B", 0.2086, 0.406, 0.8172], ["O", 0.0477, 0.3593, 0.9287], ["B", 0.2687, 0.6098, 0.8847], ["O", 0.5469, 0.0598, 0.8268], ["O", 0.5528, 0.2328, 0.8874], ["O", 0.8436, 0.0049, 0.9388], ["B", 0.7968, 0.4262, 0.7373], ["B", 0.0932, 0.7383, 0.6327], ["O", 0.7095, 0.7774, 0.6964], ["N", 0.0103, 0.6069, 0.6187], ["O", 0.4422, 0.2276, 0.7235], ["B", 0.2826, 0.5204, 0.773], ["B", 0.1363, 0.2296, 0.8328], ["B", 0.7909, 0.6516, 0.9418], ["B", 0.8546, 0.4509, 0.9405], ["B", 0.9414, 0.4832, 0.6353], ["O", 0.895, 0.6548, 0.8541], ["O", 0.8483, 0.9706, 0.7375], ["O", 0.524, 0.474, 0.6143], ["O", 0.2757, 0.5219, 0.8015], ["Al", 0.7069, 0.8093, 0.7333], ["O", 0.5319, 0.7742, 0.7245], ["O", 0.2522, 0.2283, 0.7013], ["B", 0.3198, 0.4241, 0.8684], ["B", 0.0405, 0.4522, 0.9104], ["B", 0.3068, 0.9316, 0.7702], ["O", 0.1715, 0.3114, 0.6154], ["O", 0.0202, 0.1508, 0.6879], ["B", 0.7711, 0.5222, 0.8477], ["B", 0.1387, 0.033, 0.8576], ["O", 0.1868, 0.615, 0.672], ["O", 0.4609, 0.9691, 0.6146], ["B", 0.9545, 0.0822, 0.9545], ["O", 0.7357, 0.7004, 0.9226], ["O", 0.8676, 0.8201, 0.8283], ["B", 0.9654, 0.3152, 0.9517], ["N", 0.7686, 0.4314, 0.8681], ["B", 0.4586, 0.2226, 0.9543], ["O", 0.2698, 0.0867, 0.8655], ["B", 0.9335, 0.7934, 0.8486], ["B", 0.9279, 0.0945, 0.7495], ["B", 0.2936, 0.6929, 0.6902], ["O", 0.0854, 0.6067, 0.9573], ["O", 0.8766, 0.8394, 0.6053], ["O", 0.8124, 0.8131, 0.6518], ["O", 0.3491, 0.5572, 0.8768], ["O", 0.0888, 0.0964, 0.8397], ["B", 0.5614, 0.4091, 0.8199], ["O", 0.5817, 0.2908, 0.6138], ["B", 0.8175, 0.2236, 0.63], ["B", 0.7294, 0.9821, 0.8064], ["O", 0.949, 0.475, 0.6629], ["Al", 0.7084, 0.8357, 0.9326], ["O", 0.7482, 0.2879, 0.7403], ["O", 0.1674, 0.841, 0.7703], ["O", 0.487, 0.2323, 0.771], ["O", 0.9091, 0.4522, 0.9146], ["Al", 0.9272, 0.5718, 0.8854], ["N", 0.124, 0.5435, 0.8906], ["O", 0.2897, 0.2536, 0.7723], ["O", 0.8748, 0.7108, 0.6873], ["O", 0.0414, 0.0302, 0.9638], ["O", 0.8658, 0.2205, 0.7083], ["O", 0.3249, 0.1601, 0.9566], ["O", 0.7133, 0.1907, 0.8618], ["O", 0.6826, 0.9794, 0.6738], ["O", 0.5694, 0.0013, 0.9638], ["B", 0.5255, 0.9513, 0.939], ["O", 0.4286, 0.22, 0.6751], ["O", 0.3754, 0.6441, 0.7609], ["N", 0.0363, 0.8918, 0.8667], ["O", 0.8691, 0.1776, 0.7561], ["B", 0.3967, 0.6861, 0.7341], ["O", 0.6951, 0.5186, 0.8257], ["O", 0.765, 0.2054, 0.6551], ["B", 0.0699, 0.4903, 0.6752], ["B", 0.1561, 0.1938, 0.6808], ["O", 0.6135, 0.768, 0.9641], ["O", 0.6081, 0.9476, 0.7922], ["B", 0.6721, 0.2824, 0.8725], ["B", 0.4314, 0.1573, 0.7473], ["O", 0.2085, 0.8461, 0.6168], ["B", 0.1814, 0.2684, 0.7626], ["B", 0.6724, 0.1029, 0.84], ["O", 0.3658, 0.6526, 0.9634], ["O", 0.4973, 0.4196, 0.7965], ["B", 0.7799, 0.8184, 0.626], ["B", 0.7862, 0.6278, 0.7512], ["O", 0.3961, 0.6664, 0.6145], ["B", 0.5082, 0.7088, 0.6308], ["O", 0.8145, 0.1246, 0.6133]]}, "definitions": "The barrier for holes is the channel's valence edge less the insulator's, and that for electrons is the insulator's conduction edge less the channel's. By our own rule, the glass's valence edge passes over one filled level for every 20 anions, which in oxides usually puts it 0.2 to 0.7 eV under the highest, and with nitrogen can put it further. Its conduction edge passes over up to as many empty levels that are spread over fewer than ten atoms.", "run_times": ["r²SCAN and HSE06 on the channel's crystal (4 atoms): 11 s on 16 vCPUs (Intel Xeon).", "melt, quench and vibrations of the glass with PET-MAD, 6 runs (136 atoms): 2,323 to 4,282 s each on 4 vCPUs (AMD EPYC).", "r²SCAN relaxation of the glass in the DFT code, 6 runs (136 atoms): 368 to 772 s each on 16 vCPUs (Intel Xeon).", "levels of the glass in the DFT code, once with HSE06 and twice with dielectric-dependent PBE0, 6 runs (136 atoms): 414 to 582 s each on 16 vCPUs (Intel Xeon).", "melt and quench of the insulator on the channel with PET-MAD, 10 runs (320 atoms): 1,264 to 1,703 s each on 16 vCPUs (AMD EPYC, Intel Xeon).", "r²SCAN relaxation of the stack in the DFT code, 10 runs (410 atoms): 531 to 2,457 s each on 16 vCPUs (Intel Xeon)."]}